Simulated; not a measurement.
{"step": "AlH(Cp)* → AlH* + (Cp)*", "abbreviations": {"Cp": "cyclopentadienyl, C5H5"}, "face": "NiAl(110)", "about": "Part of a network of reactions for the thermal atomic layer deposition of NiAl on itself. The slab was cut from the crystal at rev-vdW-DF2's lattice (a = 2.881 Å), and is 6.2 Å thick, with its lowest 50% of atoms held and Al and Ni outermost. In rev-vdW-DF2 it had the lowest surface energy of 8 endings of 5 low-index faces that aren't polar, each in its smallest cell, at chemical potentials midway between those of the film's equilibria with its two neighbouring solids. In rev-vdW-DF2's tests of this slab with Cl, CO and an adatom, a finer k-mesh than the energies' moved an energy of adsorption by up to 0.02 eV (1.2%), a wider cell (where the site was the same) by 0.01 eV (1.1%), and more held layers by 0.04 eV (2.9%), where the percentages are of those energies' mean size.", "method": "Plane-wave PAW DFT in our DFT code. rev-vdW-DF2 made the structures and vibrations, from starts that learned potentials proposed, and r²SCAN+rVV10, optB88-vdW and RPBE are single points on those structures. optB88-vdW is close kin to rev-vdW-DF2, so their agreement shows little, and RPBE has no dispersion, so it binds large fragments too weakly. A star marks what is adsorbed. Each fragment is alone in its cell on a clean face, where a film that grows is crowded and rough. Energies are electronic, with no zero-point energy unless they say so. The slab is Al32Ni32, with its lowest 32 atoms held, in a cell of 0.94 nm² by 25 Å, with a dipole correction. Its k-mesh is 2×2 shifted for structures and 3×3 for energies, which are extrapolated from a Gaussian smearing of 0.2 eV. Each energy had a search for lower electronic states. rev-vdW-DF2's also tested for a magnet, and the other methods have spin only where it found one. Wavenumbers are with the slab held still, so by the reduced mass the stretch of a bond to one of its atoms is too low, by up to about half where that atom is much the lighter. Reactants and products are each at their lowest found, and apart, from runs that aren't among those timed here. Atoms count as bonded within 1.22 times the sum of their covalent radii plus 0.1 Å, and hollows of different stacking aren't told apart.", "search": "The learned potential PET-MAD began 64 scans, and refined the lowest, which it also tried at 24 other places. Another learned potential climbed from 32 copies of the lowest tops. DFT tried 2 of the lowest paths, and a lower one may exist. Moves between sites and conformers are taken to be faster than the step. One calculator jumped between all these structures, which is the likely cause of any warning on its trajectory's energy.", "known_errors": ["Against 15 barriers of small molecules on Ru, Rh, Ir and NiAl, derived from measurements (three are those of functionals that match molecular beams, one of them RPBE), the mean absolute error was 0.41 eV (46% of the mean size) in rev-vdW-DF2, 0.50 (55%) in r²SCAN+rVV10, 0.35 (39%) in optB88-vdW and 0.16 (18%) in RPBE. On average rev-vdW-DF2 put the 7 from the gas 0.56 eV (77%) too low, the 5 splittings on the surface 0.29 eV (31%) too low and the 3 recombinations 0.28 eV (22%) too high. In rev-vdW-DF2, 29 differences between them of over 0.2 eV (0.87 on average) were 58% off, and 86% had the right sign. So rev-vdW-DF2 missed our pass mark (0.2 eV and 25%, with differences under 50% off and 85% right in sign). RPBE met it. Trends between faces are barely tested. No measured case had a halogen, a precursor or a large ligand, or was on Mo or a silicide.", "In all 26 whole reactions that were checked against tabulated enthalpies (of metal halides, carbonyls and RuO₄), all four methods put the way from the gaseous precursor to the film too far uphill, by a mean 1.6 to 1.9 eV a molecule (47% to 57% of the mean size). Their spread doesn't show this error, and how it's shared among the steps is unknown.", "A random 162 steps were searched again on PET-MAD alone, about three times as hard and from another seed. In rev-vdW-DF2 its top was over 0.1 eV lower (about 14% of a typical barrier) in 24, and that much higher in 11. Only 10 of the lower ones were converged saddles that lead to the products, and those were at most 0.5 eV lower.", "As a test of the program alone, VASP made r²SCAN+rVV10 single points on the same structures for 1099 steps of smaller fragments without spin. Its barriers differed from our DFT code's by a mean 0.004 eV (0.6% of their mean size), and by at most 0.03."], "outcome": "The top is a saddle that was converged on DFT's forces, with a negative curvature along its mode. DFT relaxations from its two sides gave the structures before and after it. Those could stop at 0.05 eV/Å, so either may be a shelf and no true minimum.", "top_above_the_reactants_eV": {"rev-vdW-DF2": 1.3, "r²SCAN+rVV10": 1.46, "optB88-vdW": 1.34, "RPBE": 1.78, "range": "0.48 eV, 33% of their mean size (0.16 eV without RPBE)"}, "reaction_energy_eV": {"rev-vdW-DF2": 0.26, "r²SCAN+rVV10": 0.18, "optB88-vdW": 0.41, "RPBE": 0.82, "range": "0.64 eV, 153% of their mean size (0.23 eV without RPBE)", "signs": "agree"}, "rates": {"about": "By transition-state theory, at kT/h over the highest in free energy of the top and the two sides, with no tunnelling, diffusion or count of equivalent paths. Where two fragments meet, a constant is per site, and is to be multiplied by both coverages. The adsorbate's atoms vibrate harmonically on a rigid slab, with imaginary modes and those under 50 cm⁻¹ raised to that, which understates the entropy of what is loosely bound.", "°C": [200, 300, 400], "forward": {"rev-vdW-DF2_zero_point_change_to_the_top_eV": -0.1, "rev-vdW-DF2_prefactor_over_the_top_at_300_°C_per_s": "9.8e+11", "log10_rate_constant_per_s": {"rev-vdW-DF2": [-0.9, 1.4, 3.0], "r²SCAN+rVV10": [-2.6, 0.0, 1.8], "optB88-vdW": [-1.3, 1.1, 2.7], "RPBE": [-6.0, -2.8, -0.5], "range": [5.1, 4.2, 3.5], "range_without_RPBE": [1.7, 1.4, 1.2]}}, "backward": {"rev-vdW-DF2_zero_point_change_to_the_top_eV": -0.02, "rev-vdW-DF2_prefactor_over_the_top_at_300_°C_per_s": "9.5e+12", "log10_rate_constant_per_s": {"rev-vdW-DF2": [2.2, 4.1, 5.4], "r²SCAN+rVV10": [-0.4, 2.0, 3.6], "optB88-vdW": [3.3, 5.0, 6.2], "RPBE": [3.0, 4.7, 6.0], "range": [3.7, 3.0, 2.6], "range_without_RPBE": [3.7, 3.0, 2.6]}}}, "in_rev-vdW-DF2": {"apart": {"AlH(Cp)*": "Al to 2 Al and 2 Ni; H to 1 Al", "AlH*": "Al to 2 Al and 2 Ni", "(Cp)*": "C to 1 Ni (×2); C to 1 Al; C to 1 Al and 1 Ni (×2)"}, "along_the_path": {"before": {"eV_against_the_top_on_the_structures_mesh": -1.24, "parting_Al1–C8_Å": 2.17, "bonded": "Al to 2 Al and 2 Ni; H to 1 Al"}, "top": {"eV_against_the_top_on_the_structures_mesh": 0.0, "parting_Al1–C8_Å": 3.08, "bonded": "Al to 2 Al and 2 Ni; C to 1 Ni; C to 1 Al; H to 1 Al"}, "after": {"eV_against_the_top_on_the_structures_mesh": -0.01, "parting_Al1–C8_Å": 3.33, "bonded": "Al to 2 Al and 2 Ni; C to 1 Ni; C to 1 Al and 1 Ni; C to 1 Al; H to 1 Al"}}, "at_the_top": {"bonds_to_the_slab_Å": {"Al1–Ni(s)": [2.36, 2.41], "Al1–Al(s)": [2.61, 2.83], "C2–Ni(s)": [2.2], "C4–Al(s)": [2.46], "H12–Al(s)": [1.91]}, "own_bonds_Å": {"C2–C4": 1.46, "C4–C6": 1.42, "C6–C8": 1.42, "C2–C10": 1.43, "C8–C10": 1.4, "Al1–H12": 1.74}, "bader_charge_e": -0.15, "bader_charges_e": {"Al1": 1.17, "C2": -0.14, "C4": -0.26, "C6": -0.15, "C8": -0.08, "C10": -0.07}, "work_function_eV": {"clean": 4.89, "with_it": 4.2}, "d_band_centre_of_the_bonded_atoms_when_clean_eV": -1.53, "largest_move_of_a_slab_atom_Å": 0.17, "wavenumbers_cm-1": "25i 60 106 123 144 161 192 218 264 495 528 553 584 684 718 756 781 806 822 852 962 997 1041 1046 1090 1222 1302 1315 1330 1386 1416 2940 3059 3074 3121 3126", "structure_Å": "Al1 0.00 0.00 1.70; C2 -4.52 0.90 2.15; H3 -5.37 1.58 2.27; C4 -4.70 -0.55 2.08; H5 -5.68 -1.04 1.97; C6 -3.56 -1.16 2.66; H7 -3.41 -2.23 2.80; C8 -2.71 -0.12 3.14; H9 -1.80 -0.28 3.73; C10 -3.28 1.12 2.83; H11 -2.88 2.10 3.09; H12 1.39 -1.02 1.94; Al(s) -1.84 1.27 -0.04; Al(s) 1.61 -1.24 0.06; Ni(s) 0.64 1.27 -0.18; Ni(s) -0.99 -1.11 -0.19; Ni(s) -4.33 1.21 -0.02; Al(s) -3.42 -1.19 0.08"}}, "run_times": ["a search for a fragment's poses with the learned potential PET-MAD (76 atoms): 703 s on 16 vCPUs (AMD EPYC).", "a search for a step's saddles with the learned potential PET-MAD (76 atoms): 4,238 s on 16 vCPUs (AMD EPYC).", "rev-vdW-DF2 search for a saddle and its ends in our DFT code, with the learned potential PET-MAD choosing the steps, 2 runs (76 atoms): 455 to 1,377 s each on 16 vCPUs (AMD EPYC).", "rev-vdW-DF2 relaxation of a slab in our DFT code (64 atoms): 23 s on 16 vCPUs (AMD EPYC).", "rev-vdW-DF2 single point on a slab in our DFT code, with a search for lower electronic states, 3 runs (64 to 76 atoms): 12 to 240 s each on 16 vCPUs (AMD EPYC).", "r²SCAN+rVV10 single point on a slab in our DFT code, with a search for lower electronic states, 2 runs (64 to 76 atoms): 68 to 161 s each on 16 vCPUs (AMD EPYC).", "optB88-vdW single point on a slab in our DFT code, with a search for lower electronic states, 2 runs (64 to 76 atoms): 25 to 48 s each on 16 vCPUs (AMD EPYC).", "RPBE single point on a slab in our DFT code, with a search for lower electronic states, 2 runs (64 to 76 atoms): 17 to 29 s each on 16 vCPUs (AMD EPYC).", "searches for saddles and their ends with a learned potential, and not DFT (76 atoms): 42 s on one shared H100.", "rev-vdW-DF2 force constants of an adsorbate by finite differences in our DFT code, 2 runs (76 atoms): 410 to 482 s each on 16 vCPUs (AMD EPYC, Intel Xeon)."]}